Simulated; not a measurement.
{"reaction": "BH2(nPr) → BH + C3H8", "what": "Reductive elimination of H–nPr from propylborane, in the gas", "ligands": {"nPr": "propyl"}, "about": "Each species is calculated as one uncharged molecule in vacuum, in its lowest form found, whatever its form in a real solid, liquid or vapour. Molecules are chosen to fill series, and some have never been made.", "series": ["Reductive elimination of H–nPr from MH2(nPr), in the gas", "Reductive elimination of H–X from BH2X, in the gas"], "method": {"program": "The DFT code, in Gaussian basis sets, with all electrons and scalar relativity (X2C).", "structures": "Shapes, conformers and spins were searched with the learned potential OrbMol-v2. The lowest few of each spin were then relaxed in PBE0-D3(BJ), which also gave the harmonic vibrations. That used x2c-TZVPPall on C and H, and the energies' basis on other atoms.", "energies": "Single points on those structures, each with a search for lower electronic states, in x2c-TZVPPall (quadruple zeta from K on) with added diffuse functions, and with no counterpoise correction. Open shells are unrestricted, and so is a singlet where that lowers it. Each species has the spin that is lowest in ωB97M-V, which is the main method. ωB97M(2) is a double hybrid.", "CCSD(T)": "On restricted Hartree–Fock orbitals, in x2c-TZVPPall, plus MP2's change on going to x2c-QZVPPall with added diffuse functions. Hf to Hg instead have cc-pwCVTZ-PP and cc-pwCVQZ-PP, with core potentials. The valence is correlated, with any shells just under it, and the rest is frozen. It isn't extrapolated to a complete basis.", "thermal_terms": "An ideal gas at 1 bar, of rigid rotors with PBE0-D3(BJ)'s unscaled harmonic vibrations. The entropy of modes under about 100 cm⁻¹ is damped by Grimme's formula. Only one conformer counts, so entropies and free energies of floppy molecules are rough. All the methods share these terms, and the spin–orbit shift.", "charges_and_bond_orders": "Intrinsic charges and spin populations come from the DFT code's own form of intrinsic atomic orbitals, and bond orders are Wiberg–Mayer indices in similar orbitals.", "spin_orbit_coupling": "Only degenerate radicals' first-order lowering is counted, from their PBE0 orbitals, or for a free atom from the DFT code's built-in PBE atom."}, "check_against_measurements": "This reaction counts as unchecked, as the check had too few cases like it. On 16 measured enthalpies of reductive elimination (of H2, CH4, SiH4 or a halogen, mostly from groups 13 and 14), ωB97M-V is off by a mean of 11 kJ/mol (3.7%), and passes the marks that were set beforehand.", "check_of_the_search": "Of 139 random reactions that were searched again, with 2.5 times the effort and other random starts, 0 of 263 species and 2 of 32 saddles came out over 4 kJ/mol lower. The largest fall in a barrier was 41 kJ/mol (13%). The reaction enthalpies moved by a mean of 0.1 kJ/mol (0.04%). That leaves out 1 whose repeat hadn't ended.", "doubts": ["Some of these results are doubtful; see the notes after them."], "products_less_reactants": {"enthalpy_at_298_K_kJ_per_mol": {"ωB97M-V": 354.7, "PBE0-D3(BJ)": 375.1, "r²SCAN-D4": 374.0, "ωB97M(2)": 357.0, "CCSD(T)": 333.4}, "agreement": "The 5 values agree on its sign. They span 42 kJ/mol, or 12% of ωB97M-V's.", "its_parts_kJ_per_mol": {"ωB97M-V electronic energy": 361.7, "spin–orbit shift": 0.0, "PBE0-D3(BJ) zero-point energy": -11.7, "heating to 298 K": 4.7}, "PBE0-D3(BJ)_entropy_at_298_K_J_per_mol_K": 126, "ωB97M-V_Gibbs_energy_at_1_bar_kJ_per_mol": {"298 K": 317, "500 K": 291, "700 K": 266}, "D3(BJ)_dispersion's_part_of_PBE0's_value_kJ_per_mol": 4.9}, "barrier": {"path": "One step, in the reactant's spin, in which a hydrogen moves from the centre to the ligand, which leaves. No other mechanism was searched, and one may be faster.", "search": "It's the lowest found in 32 tries with the learned potential OrbMol-v2, refined in PBE0-D3(BJ). Only the potential's own saddle, which lies close by, was followed downhill to both sides.", "check_against_measurements": "This reaction counts as unchecked, as the check had too few cases like it. A check on 9 measured activation energies (of β-hydride elimination from alkyls of B, Al and Ga, and of the decay of SiH4, Si2H6 and GeH4) missed its marks, as only 5 gave a saddle in PBE0. With ωB97M-V added for such saddles, 9 of the same cases give one, and ωB97M-V is off by a mean of 10 kJ/mol (6.3%), and most on Si2H6, whose saddle lies under its products. Its changes between like molecules are 83% off, and too few are clear for a verdict.", "from_the_separate_reactants_to_the_saddle_without_tunnelling": {"enthalpy_at_298_K_kJ_per_mol": {"ωB97M-V": 392.1, "PBE0-D3(BJ)": 383.9, "r²SCAN-D4": 371.9, "ωB97M(2)": 396.3, "CCSD(T)": 381.6}, "agreement": "The 5 values agree on its sign. They span 24 kJ/mol, or 6% of ωB97M-V's.", "its_parts_kJ_per_mol": {"ωB97M-V electronic energy": 401.4, "spin–orbit shift": 0.0, "PBE0-D3(BJ) zero-point energy": -9.5, "heating to 298 K": 0.2}, "PBE0-D3(BJ)_entropy_at_298_K_J_per_mol_K": 2, "ωB97M-V_Gibbs_energy_at_1_bar_kJ_per_mol": {"298 K": 391, "500 K": 392, "700 K": 392}, "D3(BJ)_dispersion's_part_of_PBE0's_value_kJ_per_mol": -1.5}, "saddle_in_PBE0-D3(BJ)": {"imaginary_wavenumber_cm⁻¹": 913, "breaking": [{"bond": "B–H", "length_Å": 1.282, "order": 0.59}, {"bond": "B–C", "length_Å": 2.05, "order": 0.67}], "forming": [{"bond": "C–H", "length_Å": 1.333, "order": 0.35}], "moving_hydrogen's_intrinsic_charge_e": 0.19, "centre's_intrinsic_charge_e": -0.24, "atoms_Å": "B 0.000 0.000 0.000; H -0.170 0.456 1.187; H 1.037 -0.344 -0.485; C 1.722 2.556 1.075; C 2.173 1.157 1.471; C 1.011 0.239 1.767; H 1.105 3.007 1.856; H 2.576 3.212 0.904; H 1.127 2.535 0.158; H 2.813 1.218 2.359; H 2.783 0.727 0.674; H 1.255 -0.822 1.820; H 0.501 0.520 2.695"}}, "rates": {"method": "Transition-state theory for this one path, with no tunnelling or recrossing. It's capped where the step or its reverse would outrun the collisions of hard spheres 5 Å across. It's the forward rate alone, in the high-pressure limit, so a small molecule at a reactor's pressure can be far slower, and a surface far faster. The rates aren't checked against measurements, and an error of 10 kJ/mol changes one 8-fold at 300 °C. The methods share their entropies, whose error can be tenfold too, and isn't in the spread.", "200 °C": {"log10_of_the_rate_per_s": {"ωB97M-V": -30.2, "PBE0-D3(BJ)": -29.3, "r²SCAN-D4": -28.0, "ωB97M(2)": -30.7, "CCSD(T)": -29.1}, "spread_across_methods_in_powers_of_ten": 2.7, "in_ωB97M-V": {"set_by": "the saddle", "ΔH_kJ_per_mol": 392, "log10_of_the_prefactor_of_exp(−ΔH/RT)_per_s": 13.1}}, "300 °C": {"log10_of_the_rate_per_s": {"ωB97M-V": -22.6, "PBE0-D3(BJ)": -21.9, "r²SCAN-D4": -20.8, "ωB97M(2)": -23.0, "CCSD(T)": -21.7}, "spread_across_methods_in_powers_of_ten": 2.2, "in_ωB97M-V": {"set_by": "the saddle", "ΔH_kJ_per_mol": 392, "log10_of_the_prefactor_of_exp(−ΔH/RT)_per_s": 13.1}}, "400 °C": {"log10_of_the_rate_per_s": {"ωB97M-V": -17.3, "PBE0-D3(BJ)": -16.6, "r²SCAN-D4": -15.7, "ωB97M(2)": -17.6, "CCSD(T)": -16.4}, "spread_across_methods_in_powers_of_ten": 1.9, "in_ωB97M-V": {"set_by": "the saddle", "ΔH_kJ_per_mol": 392, "log10_of_the_prefactor_of_exp(−ΔH/RT)_per_s": 13.1}}}, "species": [{"species": "BH2(nPr)", "name": "propylborane", "formula": "C3H9B", "spin": "singlet", "starts_relaxed": {"by the learned potential": 32, "by DFT, until clearly higher": 2}, "in_PBE0-D3(BJ)": {"bonds_to_the_centre": [{"ligand": "H", "count": 2, "distances_Å": {"B–H": 1.2}, "bond_order": 0.98, "relaxed_force_constant_N_per_m": 364, "ligand's_intrinsic_charge_e": 0.01}, {"ligand": "nPr", "count": 1, "distances_Å": {"B–C": 1.548}, "bond_order": 1.08, "relaxed_force_constant_N_per_m": 381, "ligand's_intrinsic_charge_e": -0.09}], "angles_degrees": {"C–B–H": [120, 121], "H–B–H": [118]}, "centre's_charge_e": {"intrinsic": 0.06, "Bader": 1.93}, "dipole_moment_D": 0.76, "highest_filled_level_eV": -8.64, "orbital_gap_eV": 7.43, "zero_point_energy_kJ_per_mol": 297.3, "entropy_at_298_K_J_per_mol_K": 314, "strongest_harmonic_infrared_bands_[cm⁻¹,km/mol]": [[2559, 106], [2635, 148], [3038, 41], [3108, 50], [3119, 35]], "atoms_Å": "B 0.000 0.000 0.000; H 0.485 0.786 0.766; H -1.139 -0.331 0.171; C 1.978 1.346 -2.171; C 2.171 0.002 -1.490; C 0.842 -0.647 -1.126; H 1.435 2.038 -1.521; H 2.932 1.812 -2.427; H 1.401 1.239 -3.093; H 2.766 0.138 -0.581; H 2.752 -0.656 -2.143; H 0.238 -0.848 -2.019; H 1.011 -1.658 -0.706"}}, {"species": "BH", "name": "boron monohydride", "formula": "HB", "spin": "singlet", "spins_tried": ["singlet", "triplet"], "starts_relaxed": {"by the learned potential": 18, "by DFT, until clearly higher": 2}, "in_PBE0-D3(BJ)": {"bonds_to_the_centre": [{"ligand": "H", "count": 1, "distances_Å": {"B–H": 1.234}, "bond_order": 1.0, "relaxed_force_constant_N_per_m": 301, "ligand's_intrinsic_charge_e": 0.01}], "centre's_charge_e": {"intrinsic": -0.01, "Bader": 0.68}, "dipole_moment_D": 1.41, "highest_filled_level_eV": -6.81, "orbital_gap_eV": 4.51, "zero_point_energy_kJ_per_mol": 14.1, "entropy_at_298_K_J_per_mol_K": 172, "strongest_harmonic_infrared_bands_[cm⁻¹,km/mol]": [[2352, 261]], "atoms_Å": "B 0.000 0.000 0.000; H -0.679 0.553 0.870"}}, {"species": "C3H8", "name": "propane", "formula": "C3H8", "smiles": "CCC", "spin": "singlet"}], "notes_on_the_results": {"doubts": ["The DFT code warned of BH in r²SCAN-D4 (unstable start), so that method's value is less sure."]}, "run_times": ["search over shapes, conformers and spins, with the learned potential OrbMol-v2, 3 runs (2 to 13 atoms): 12 to 34 s each on 4 vCPUs (AMD EPYC).", "PBE0-D3(BJ) relaxations and vibrations, in the DFT code, 3 runs (2 to 13 atoms): 12 to 73 s each on 4 vCPUs (AMD EPYC).", "single points in four functionals, with PBE0's charges and bond orders, in the DFT code, 4 runs (2 to 13 atoms): 21 to 107 s each on 4 vCPUs (AMD EPYC).", "CCSD(T) in a triple-zeta basis, and MP2 in a quadruple-zeta one, in the DFT code, 3 runs (11 to 13 atoms): 12 to 47 s each on 8 vCPUs (AMD EPYC).", "CCSD(T) in a triple-zeta basis, and MP2 in a quadruple-zeta one, in the DFT code (2 atoms): 8 s on 4 vCPUs (AMD EPYC).", "search for the saddle point, with the learned potential OrbMol-v2 (13 atoms): 171 s on 4 vCPUs (AMD EPYC).", "PBE0-D3(BJ) saddle search and vibrations, in the DFT code (13 atoms): 118 s on 4 vCPUs (AMD EPYC)."]}